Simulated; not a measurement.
{"material": "monolayer TiS₃ on NbSe₂", "family": "contacts to monolayer semiconductors", "design": {"channel": "TiS3", "contact": "NbSe2", "face": null}, "system": "monolayer TiS₃ on NbSe₂", "channel": "TiS₃", "contact": "NbSe₂", "contact_structure": "2H", "contact_face": "(0001)", "method": "One unstrained sheet on a slab of the contact, relaxed in r²SCAN+rVV10 by our DFT code, with 0.1 eV of Gaussian smearing, from a structure that the learned potential PET-MAD had chosen and relaxed. The free sheet's HSE06 band edges, with spin–orbit shifts from r²SCAN in VASP, are placed by the electrostatic potential at the sheet's innermost atoms. The values are the cells' weighted mean.", "check_against_measurements": {"summary": "Against published spectra of 18 monolayers on clean conductors (such as those of Bruix et al.), hole barriers were 0.20 eV off (root mean square, and 0.64 at worst), and the change from one channel to another 0.13 eV off, while three monolayer transistors' electron barriers (Xing et al. and Liu et al.) were 0.16 to 0.63 eV under the calculated ones. The change from one contact to another is much less sure: in those spectra it was 0.23 eV off, no better than predicting no change (0.20), and in devices, mostly of thicker flakes that were calculated as one sheet, it was 0.34 eV off against 0.42, a gain that rests on one laboratory's series, with only 5 of 14 large calculated changes measured at half their size or more. One more measured contact gave no result, as its relaxation didn't settle. A later comparison, with one spectrum each of MoSSe, WSSe, PtTe₂, phosphorene, arsenene and PbI₂ (such as that of Sakano et al.), was worse: their hole barriers were 0.38 eV off (0.73 for phosphorene), and a change of channel 0.41 eV, against 0.73 for predicting none. Beyond those, only the dichalcogenides of Mo and W, PtSe₂, InSe and GaSe were compared. The other properties, the metallic compounds and most of the other contacts weren't.", "properties": {"electron barrier": {"bar": "missed, with an error of 0.23 eV in a change of contact in spectra, against 0.20 for predicting no change, though it met the bar in devices and, over all the spectra, for a change of channel", "least_change_taken_as_resolved": "0.45 eV"}, "hole barrier": {"bar": "missed, with an error of 0.23 eV in a change of contact in spectra, against 0.20 for predicting no change, though it met the bar in devices and, over all the spectra, for a change of channel", "least_change_taken_as_resolved": "0.45 eV"}}, "failed": {"a barrier's change between two contacts, against spectra": "an error in a change of 0.23 eV, against a bar of 0.40 and 0.20 for predicting no change, though it beat that against devices"}}, "limits": "This is an ideal, clean and static contact to an undoped sheet, unlike a metal that is evaporated straight onto one. The free sheet's edges are moved rigidly, which leaves out the contact's screening of the gap and the mixing of their states. Barriers read from transistors can be far lower. Only pure Fe, Co and Ni have spin, and no charge density wave is looked for, though a contact's free top layer can relax into one. The sheet can shift one thin slab's work function by up to about 0.3 eV.", "definitions": "The electron barrier is the sheet's conduction edge less the Fermi level, and the hole barrier the Fermi level less its valence edge. The spacing is between the two facing planes of atoms. The work of separation parts the two without letting either relax.", "free_sheet": {"structure": "ZrSe₃ type", "lattice_A": [3.401, 5.006], "ionisation_energy_eV": 5.817, "electron_affinity_eV": 4.702}, "values": {"electron_barrier_eV": 0.88, "hole_barrier_eV": 0.236, "work_function_of_slab_underside_eV": 5.79, "vacuum_level_change_on_adding_sheet_eV": -0.211, "rigid_work_of_separation_J_per_m2": 0.299, "spacing_between_outer_planes_A": 3.351}, "cells": [{"contact_thickness": "2 layers", "contact_strains": [0.0093, -0.0023], "area_A2": 136.2, "weight": 1, "values": {"electron_barrier_eV": 0.88, "hole_barrier_eV": 0.236, "work_function_of_slab_underside_eV": 5.79, "vacuum_level_change_on_adding_sheet_eV": -0.211, "rigid_work_of_separation_J_per_m2": 0.299, "spacing_between_outer_planes_A": 3.351}, "largest_force_eV_per_A": 0.036, "structure_from_learned_potential": {"cell_A": [[3.401, 5.006, 0.0], [-17.005, 15.018, 0.0], [0.0, 0.0, 32.812]], "symbols": ["Ti", "Ti", "S", "S", "S", "S", "S", "S", "Ti", "Ti", "S", "S", "S", "S", "S", "S", "Ti", "Ti", "S", "S", "S", "S", "S", "S", "Ti", "Ti", "S", "S", "S", "S", "S", "S", "Ti", "Ti", "S", "S", "S", "S", "S", "S", "Ti", "Ti", "S", "S", "S", "S", "S", "S", "Ti", "Ti", "S", "S", "S", "S", "S", "S", "Ti", "Ti", "S", "S", "S", "S", "S", "S", "Se", "Se", "Se", "Se", "Se", "Se", "Se", "Se", "Se", "Se", "Se", "Se", "Se", "Nb", "Nb", "Nb", "Nb", "Nb", "Nb", "Nb", "Nb", "Nb", "Nb", "Nb", "Nb", "Nb", "Se", "Se", "Se", "Se", "Se", "Se", "Se", "Se", "Se", "Se", "Se", "Se", "Se", "Se", "Se", "Se", "Se", "Se", "Se", "Se", "Se", "Se", "Se", "Se", "Se", "Se", "Nb", "Nb", "Nb", "Nb", "Nb", "Nb", "Nb", "Nb", "Nb", "Nb", "Nb", "Nb", "Nb", "Se", "Se", "Se", "Se", "Se", "Se", "Se", "Se", "Se", "Se", "Se", "Se", "Se"], "positions_A": [[-11.264, 19.791, 24.306], [-9.568, 22.294, 21.634], [-11.27, 21.273, 20.142], [-9.566, 20.804, 25.81], [-11.276, 23.305, 20.119], [-9.563, 23.778, 25.806], [-11.265, 22.295, 23.398], [-9.56, 19.793, 22.54], [-7.856, 14.789, 24.31], [-6.156, 17.298, 21.637], [-7.848, 16.27, 20.155], [-6.158, 15.802, 25.812], [-7.874, 18.303, 20.128], [-6.157, 18.775, 25.81], [-7.858, 17.292, 23.402], [-6.152, 14.793, 22.543], [-7.86, 19.792, 24.31], [-6.163, 22.298, 21.636], [-7.857, 21.288, 20.117], [-6.161, 20.806, 25.812], [-7.88, 23.32, 20.154], [-6.161, 23.779, 25.808], [-7.863, 22.293, 23.401], [-6.159, 19.796, 22.542], [-4.452, 14.791, 24.31], [-2.75, 17.298, 21.635], [-4.444, 16.286, 20.126], [-2.753, 15.803, 25.812], [-4.458, 18.319, 20.148], [-2.752, 18.777, 25.81], [-4.452, 17.294, 23.402], [-2.751, 14.795, 22.539], [-1.052, 9.784, 24.304], [0.648, 12.292, 21.628], [-1.045, 11.277, 20.127], [0.644, 10.794, 25.808], [-1.055, 13.31, 20.128], [0.65, 13.772, 25.806], [-1.048, 12.289, 23.399], [0.646, 9.786, 22.534], [-1.05, 14.792, 24.306], [0.653, 17.301, 21.635], [-1.032, 16.282, 20.136], [0.647, 15.803, 25.81], [-1.054, 18.314, 20.136], [0.652, 18.778, 25.808], [-1.049, 17.295, 23.402], [0.651, 14.794, 22.536], [2.341, 4.773, 24.305], [4.036, 7.28, 21.63], [2.344, 6.267, 20.118], [4.038, 5.785, 25.809], [2.325, 8.299, 20.137], [4.043, 8.761, 25.806], [2.343, 7.276, 23.399], [4.04, 4.774, 22.537], [2.345, 9.781, 24.302], [4.042, 12.286, 21.632], [2.349, 11.272, 20.124], [4.04, 10.793, 25.808], [2.346, 13.304, 20.126], [4.048, 13.769, 25.805], [2.346, 12.286, 23.398], [4.044, 9.782, 22.534], [0.477, 6.908, 16.773], [0.241, 3.45, 16.76], [-0.006, -0.02, 16.73], [-2.446, 8.84, 16.763], [-2.688, 5.364, 16.785], [-5.333, 10.761, 16.693], [-5.597, 7.297, 16.727], [-8.177, 12.701, 16.627], [-8.457, 9.235, 16.66], [-11.007, 14.626, 16.631], [-11.294, 11.156, 16.618], [-13.865, 16.543, 16.685], [-14.132, 13.083, 16.65], [-1.545, 7.031, 15.124], [-1.788, 3.574, 15.121], [1.361, 5.125, 15.099], [-4.425, 8.942, 15.068], [-4.683, 5.487, 15.102], [-7.3, 10.883, 14.994], [-7.571, 7.407, 15.034], [-10.163, 12.82, 14.958], [-10.425, 9.348, 14.966], [-13.021, 14.759, 14.99], [-9.893, 16.298, 14.963], [-15.905, 16.683, 15.07], [-12.761, 18.225, 15.026], [0.464, 6.926, 13.458], [0.203, 3.473, 13.439], [-0.058, 0.017, 13.409], [-2.4, 8.817, 13.439], [-2.667, 5.366, 13.458], [-5.272, 10.729, 13.377], [-5.54, 7.266, 13.409], [-8.151, 12.678, 13.317], [-8.407, 9.198, 13.342], [-11.035, 14.633, 13.316], [-11.293, 11.151, 13.307], [-13.923, 16.575, 13.373], [-14.18, 13.106, 13.336], [-0.61, 5.263, 10.317], [-0.872, 1.797, 10.317], [2.267, 3.337, 10.317], [-3.488, 7.188, 10.317], [-3.75, 3.722, 10.317], [-6.366, 9.113, 10.317], [-3.227, 10.654, 10.317], [-9.244, 11.039, 10.317], [-6.104, 12.579, 10.317], [-12.122, 12.964, 10.317], [-8.982, 14.504, 10.317], [-15.0, 14.89, 10.317], [-11.86, 16.43, 10.317], [-1.482, 7.06, 8.667], [-1.744, 3.594, 8.667], [1.395, 5.134, 8.667], [-4.36, 8.985, 8.667], [-4.622, 5.519, 8.667], [-7.238, 10.91, 8.667], [-7.5, 7.445, 8.667], [-10.116, 12.836, 8.667], [-10.378, 9.37, 8.667], [-12.994, 14.761, 8.667], [-9.854, 16.302, 8.667], [-15.872, 16.687, 8.667], [-12.732, 18.227, 8.667], [-0.61, 5.263, 7.0], [-0.872, 1.797, 7.0], [2.267, 3.337, 7.0], [-3.488, 7.188, 7.0], [-3.75, 3.722, 7.0], [-6.366, 9.113, 7.0], [-3.227, 10.654, 7.0], [-9.244, 11.039, 7.0], [-6.104, 12.579, 7.0], [-12.122, 12.964, 7.0], [-8.982, 14.504, 7.0], [-15.0, 14.89, 7.0], [-11.86, 16.43, 7.0]]}, "structure_after_dft": {"cell_A": [[3.401, 5.006, 0.0], [-17.005, 15.018, 0.0], [0.0, 0.0, 32.812]], "symbols": ["Ti", "Ti", "S", "S", "S", "S", "S", "S", "Ti", "Ti", "S", "S", "S", "S", "S", "S", "Ti", "Ti", "S", "S", "S", "S", "S", "S", "Ti", "Ti", "S", "S", "S", "S", "S", "S", "Ti", "Ti", "S", "S", "S", "S", "S", "S", "Ti", "Ti", "S", "S", "S", "S", "S", "S", "Ti", "Ti", "S", "S", "S", "S", "S", "S", "Ti", "Ti", "S", "S", "S", "S", "S", "S", "Se", "Se", "Se", "Se", "Se", "Se", "Se", "Se", "Se", "Se", "Se", "Se", "Se", "Nb", "Nb", "Nb", "Nb", "Nb", "Nb", "Nb", "Nb", "Nb", "Nb", "Nb", "Nb", "Nb", "Se", "Se", "Se", "Se", "Se", "Se", "Se", "Se", "Se", "Se", "Se", "Se", "Se", "Se", "Se", "Se", "Se", "Se", "Se", "Se", "Se", "Se", "Se", "Se", "Se", "Se", "Nb", "Nb", "Nb", "Nb", "Nb", "Nb", "Nb", "Nb", "Nb", "Nb", "Nb", "Nb", "Nb", "Se", "Se", "Se", "Se", "Se", "Se", "Se", "Se", "Se", "Se", "Se", "Se", "Se"], "positions_A": [[-11.264, 19.794, 24.239], [-9.572, 22.294, 21.578], [-11.282, 21.276, 20.093], [-9.564, 20.812, 25.742], [-11.268, 23.311, 20.063], [-9.56, 23.782, 25.744], [-11.267, 22.3, 23.35], [-9.562, 19.795, 22.472], [-7.859, 14.793, 24.237], [-6.154, 17.298, 21.576], [-7.858, 16.264, 20.119], [-6.161, 15.812, 25.74], [-7.869, 18.298, 20.056], [-6.156, 18.78, 25.74], [-7.859, 17.299, 23.346], [-6.152, 14.793, 22.473], [-7.862, 19.796, 24.243], [-6.165, 22.3, 21.58], [-7.865, 21.293, 20.055], [-6.159, 20.815, 25.739], [-7.878, 23.328, 20.11], [-6.161, 23.783, 25.741], [-7.866, 22.294, 23.348], [-6.163, 19.797, 22.471], [-4.455, 14.795, 24.245], [-2.749, 17.292, 21.577], [-4.452, 16.282, 20.06], [-2.756, 15.813, 25.747], [-4.447, 18.318, 20.088], [-2.758, 18.783, 25.741], [-4.454, 17.294, 23.346], [-2.752, 14.795, 22.476], [-1.054, 9.788, 24.251], [0.65, 12.292, 21.582], [-1.051, 11.272, 20.086], [0.646, 10.804, 25.752], [-1.046, 13.308, 20.08], [0.645, 13.778, 25.751], [-1.049, 12.292, 23.357], [0.645, 9.788, 22.481], [-1.053, 14.796, 24.248], [0.656, 17.299, 21.588], [-1.032, 16.274, 20.097], [0.646, 15.814, 25.749], [-1.041, 18.309, 20.087], [0.646, 18.784, 25.746], [-1.053, 17.298, 23.353], [0.65, 14.794, 22.48], [2.341, 4.777, 24.248], [4.035, 7.286, 21.58], [2.336, 6.272, 20.075], [4.044, 5.794, 25.744], [2.326, 8.307, 20.093], [4.044, 8.766, 25.75], [2.343, 7.281, 23.357], [4.035, 4.778, 22.475], [2.344, 9.785, 24.249], [4.043, 12.286, 21.589], [2.347, 11.274, 20.082], [4.045, 10.802, 25.749], [2.359, 13.308, 20.087], [4.046, 13.774, 25.75], [2.344, 12.29, 23.358], [4.042, 9.785, 22.478], [0.537, 6.951, 16.806], [0.302, 3.402, 16.794], [0.01, -0.031, 16.762], [-2.38, 8.866, 16.77], [-2.634, 5.387, 16.866], [-5.273, 10.78, 16.68], [-5.545, 7.302, 16.789], [-8.122, 12.706, 16.615], [-8.415, 9.228, 16.705], [-10.941, 14.638, 16.629], [-11.245, 11.152, 16.673], [-13.779, 16.555, 16.706], [-14.07, 13.074, 16.727], [-1.512, 6.982, 15.159], [-1.724, 3.669, 15.161], [1.324, 5.131, 15.144], [-4.39, 8.894, 15.097], [-4.586, 5.532, 15.136], [-7.285, 10.827, 15.009], [-7.468, 7.459, 15.053], [-10.161, 12.776, 14.975], [-10.36, 9.404, 14.982], [-13.01, 14.696, 15.022], [-9.817, 16.343, 14.983], [-15.809, 16.603, 15.102], [-12.636, 18.264, 15.057], [0.53, 6.962, 13.517], [0.265, 3.434, 13.49], [-0.052, 0.007, 13.458], [-2.328, 8.839, 13.506], [-2.609, 5.382, 13.454], [-5.209, 10.74, 13.436], [-5.48, 7.264, 13.413], [-8.101, 12.683, 13.37], [-8.369, 9.182, 13.338], [-10.981, 14.646, 13.369], [-11.253, 11.142, 13.298], [-13.845, 16.587, 13.425], [-14.129, 13.104, 13.325], [-0.61, 5.263, 10.384], [-0.872, 1.797, 10.384], [2.267, 3.337, 10.384], [-3.488, 7.188, 10.384], [-3.75, 3.722, 10.384], [-6.366, 9.113, 10.384], [-3.227, 10.654, 10.384], [-9.244, 11.039, 10.384], [-6.104, 12.579, 10.384], [-12.122, 12.964, 10.384], [-8.982, 14.504, 10.384], [-15.0, 14.89, 10.384], [-11.86, 16.43, 10.384], [-1.482, 7.06, 8.732], [-1.744, 3.594, 8.732], [1.395, 5.134, 8.732], [-4.36, 8.985, 8.732], [-4.622, 5.519, 8.732], [-7.238, 10.91, 8.732], [-7.5, 7.445, 8.732], [-10.116, 12.836, 8.732], [-10.378, 9.37, 8.732], [-12.994, 14.761, 8.732], [-9.854, 16.302, 8.732], [-15.872, 16.687, 8.732], [-12.732, 18.227, 8.732], [-0.61, 5.263, 7.064], [-0.872, 1.797, 7.064], [2.267, 3.337, 7.064], [-3.488, 7.188, 7.064], [-3.75, 3.722, 7.064], [-6.366, 9.113, 7.064], [-3.227, 10.654, 7.064], [-9.244, 11.039, 7.064], [-6.104, 12.579, 7.064], [-12.122, 12.964, 7.064], [-8.982, 14.504, 7.064], [-15.0, 14.89, 7.064], [-11.86, 16.43, 7.064]]}}], "notes_on_the_results": {"notes": ["the contact's top layer has distorted, by up to 0.14 Å, as in a charge density wave that fits this cell or by the sheet's pull, while the slab's bottom was held flat, so the barriers and the step in the vacuum level include any change that this makes in the contact", "in the slab's own method the sheet's valence edge lies at −0.01 eV from the Fermi level, so with 0.1 eV of smearing holes enter that band and hold the Fermi level there; the hole barrier uses HSE06's edge with its spin–orbit shift, which lies at −0.23 eV from that one"]}, "run_times": ["starting structure from the learned potential PET-MAD (142 atoms): 65 s on 16 vCPUs (AMD EPYC).", "r²SCAN+rVV10 relaxation in our DFT code (142 atoms): 4,656 s on 60 vCPUs (AMD EPYC).", "r²SCAN+rVV10 single point in our DFT code (142 atoms): 269 s on 60 vCPUs (AMD EPYC).", "r²SCAN+rVV10 single points on the whole and its two parts in our DFT code (142 atoms): 553 s on 60 vCPUs (AMD EPYC)."]}